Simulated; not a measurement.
{"formula": "ScFe2Ga2C", "space_group": "P4/mmm", "property": "Bader charges", "method": {"name": "r²SCAN, with Bader's analysis of the density", "program": "our DFT code", "known_error": "In our tests on over 100 crystals, our DFT code's and VASP's mean charges of an element differed by 0.01 e in the median, and by about 0.3 e at most, in perchlorates, where our DFT code's match a calculation with all the electrons."}, "notes": ["A Bader charge is not an oxidation state: in a salt it's usually smaller, and in an alloy it also counts how the atoms share the space.", "Our own script averages the atoms' charges, and gives any maximum of the density on a bond between two like atoms of a non-metal or metalloid to those atoms.", "Electrons between the atoms, as in an electride, count as an atom's unless the density has a maximum there.", "The remaining notes are on the crystal's structure and ground state.", "r²SCAN puts the magnetic metals Cr, Fe and Co too low in energy beside many of their compounds, so one that has been made can seem unstable, most of all where that element is among its competing phases.", "r²SCAN can give a metal moments that are too large, or that the real one lacks, and can choose the wrong order."], "caution": "The crystal's structure or ground state is in some doubt; see the notes after the results.", "structure": {"cell": {"a": 3.85, "c": 5.395}, "sites": [["Sc", "1a", 0, 0, 0], ["Fe", "2e", 0, 0.5, 0.5], ["Ga", "2h", 0.5, 0.5, 0.2169], ["C", "1b", 0, 0, 0.5]], "relaxed_in": "r²SCAN", "starting_structure": "a calculated one from the Alexandria database"}, "values": {"mean_charges_e": {"Sc": 1.55, "Fe": 0.32, "Ga": -0.43, "C": -1.33}, "mean_basin_volumes_Å3": {"Sc": 11.7, "Fe": 11.2, "Ga": 17.3, "C": 11.2}}, "ground_state": {"method": "r²SCAN", "program": "our DFT code", "energy_above_hull_meV_per_atom": 140, "magnetic_order": "antiferromagnetic"}, "notes_on_the_results": {"notes": ["The remaining notes are on the crystal's structure and ground state.", "In its magnetic order, a distortion strains the crystal by up to 1.1%, which is averaged out in the structure that is given."]}, "run_times": {"this_property": ["Our DFT code, r²SCAN single point with Bader charges (12 atoms, 800 k-points, spin-polarised): 42 s on 16 vCPUs (AMD EPYC)."]}}